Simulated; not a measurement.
{"material": "Hf0.25Zr0.75O2 with Ba on 6.25% of the cation sites and compensating vacancies on 3.12% of the O sites, stress-free", "series": ["Fluorite oxides with 2 Ba on cation sites and 2 anion vacancies, in a cell of 32 formula units, stress-free: the host changes", "Hf0.25Zr0.75O2 with 2 X on cation sites and 2 anion vacancies, in a cell of 32 formula units, stress-free: the element X changes", "Hf0.25Zr0.75O2 with n Ba on cation sites and n anion vacancies, in a cell of 32 formula units, stress-free: the number n changes"], "method": "Plane-wave PAW DFT in our DFT code, with static nuclei, in a neutral periodic cell of 32 formula units, Zr23Hf7Ba2O62. Structures were searched with the learned potential PET-MAD, which also proposed the steps, and relaxed on r²SCAN+rVV10's forces at the k-point (¼, ¼, ¼). Values in r²SCAN, PBEsol and LDA are each relaxed again in that functional, on its own lattice, and HSE06's are single points on the r²SCAN+rVV10 structures. Energies, gaps and charges are taken on four k-points that include Γ, after a search for lower electronic states, which also tries spin in the main method, and in the others if the gap is narrow. A gap is between the last filled and the first empty level there, a defect's included. The smooth cutoff is centred at 570 eV, or 510 eV in HSE06. The cell's edges are free and its angles held. The polar phase's long axis is a, its polar and spacer layers alternate along b, and its polar axis is c. Space groups are those of the pure oxides. The starting state was tested for a plateau by relaxing its atoms further, towards 0.001 eV/Å, and then its cell if they moved, and any fall of over 0.5 meV per formula unit was kept. The reversed states and any minimum on a route weren't tested so. The cations are in one fixed quasi-random arrangement. Coordinations are Hoppe's effective ones, with their weighted bond lengths. The dopants' and vacancies' sites aren't searched again in the reversed state, so it can differ in energy. Uniform reversal is a climbing elastic band on which the rows of anions along c are held in step, as is the ions' net shift along a and b. The atoms are otherwise free. A barrier is its top over the starting state. That top wasn't tested for a second unstable direction, so a lower way may lie beside it. The polarisation is half the charge that a reversal moves along c, by Berry phases. Those phases, and the images' and the reversed state's energies, are at (¼, ¼, ¼). The steepest slope is the field along c at which the band's own path would run downhill throughout. Nothing is relaxed in a field, so it only estimates the intrinsic coercive field. Real films switch by nuclei and moving walls, at lower fields. The free path holds no atoms, and its barrier depends on the cell's size. It was searched with PET-MAD, on which its way between the saddles rests. The other methods have only the saddle that is highest in the main one.", "known_errors": ["The checks against measurements give mean differences, for r²SCAN+rVV10 unless another method is named. Our marks were set beforehand. A value's is in brackets, and changes between compositions or stresses have to be within 50% of their size, with 80% going the right way.", "The polarisation by the tetragonal route, against spontaneous ones inferred from Y-doped HfO2 films: 12% off on 3 values (mark 20%). This met our marks.", "That polarisation, against √3 times the remanent one of (111) HfO2 films with Ce, Y or Zr: 2.1 times as large on 5 values (mark 20%); the changes are 46% off; 2 of 2 go the right way. This missed our marks. A remanent value counts only the part of a film that is polar and switches.", "The steepest slope of a uniform reversal's energy against its polarisation, on the route where it's least, against the coercive fields along c of (111) HfO2 films with Ce, Y or Zr: 7.7 times as large on 5 values (mark 50%). This missed our marks. Films switch by nuclei and moving walls.", "Barriers have no measured values. Other dopants weren't checked, nor the effects of vacancies or strain.", "VASP's r²SCAN+rVV10 differs by 4% on 22 barriers (of 74 meV per formula unit on average).", "In undoped crystals, on 24 barriers (of 106 meV per formula unit on average), the differences from the RPA are 5% for r²SCAN+rVV10, 7% for r²SCAN, 5% for PBEsol, 9% for LDA and 12% for HSE06.", "The free path is searched twice, the second time harder, and the lower sound one is kept. ", "Our DFT code warns that the Berry phases' mesh is coarse, but 2×2×4 k-points changed 15 polarisations by 0.3% at most.", "Another quasi-random arrangement of the dopants changed 48 uniform barriers by 11% on average, and 37 meV per formula unit at most."], "starting_state": {"r²SCAN+rVV10": {"a_b_c_A": [5.307, 5.045, 5.134], "volume_per_cation_site_A3": 34.36, "by_element": {"Ba": {"coordination": 6.8, "bond_A": 2.612, "bader_charge_e": 1.54}, "Zr": {"coordination": 6.5, "bond_A": 2.14, "bader_charge_e": 2.68}, "Hf": {"coordination": 6.6, "bond_A": 2.125, "bader_charge_e": 2.72}, "O": {"coordination": 3.2, "bond_A": 2.137, "bader_charge_e": -1.35}}, "mean_anion_shifts_from_fluorite_A": {"tetragonal_along_a": 0.357, "polar_along_c": 0.297, "antipolar_along_c": 0.297}}, "gap_eV": {"r²SCAN+rVV10": 4.18, "HSE06": 5.24}}, "uniform_reversal": {"by the tetragonal structure": {"motion": "The threefold oxygens go back through their fluorite sites, and the same layers end polar.", "no_band_to_a_reversed_state": "In r²SCAN+rVV10 the reversed state relaxed to a structure nearer to the tetragonal phase. It ended 0.41 Å rms from the pure tetragonal phase, with 7 atoms over 0.7 Å from its sites, and 23% of the way to the antipolar phase.", "r²SCAN+rVV10": {"tetragonal_minimum": "a distorted one, in which only 27% of the Hf and Zr that could have eight bonds keep them", "anions'_mean_travel_against_the_cations_A": 0.255, "effective_charge_of_an_anion_over_that_travel_e": -1.97, "images": {"charge_switched_uC_per_cm2": [0.0, 7.0, 15.8, 26.2, 31.2, 38.5, 45.4], "energy_meV_per_formula_unit": [0.0, 12.4, 31.3, 40.6, 40.0, 27.8, 16.1], "largest_force_left_eV_per_A": 0.06}}, "top": {"r²SCAN+rVV10": {"a_b_c_A": [5.261, 5.116, 5.158], "volume_per_cation_site_A3": 34.71, "by_element": {"Ba": {"coordination": 7.8, "bond_A": 2.631, "bader_charge_e": 1.54}, "Zr": {"coordination": 6.3, "bond_A": 2.133, "bader_charge_e": 2.68}, "Hf": {"coordination": 6.2, "bond_A": 2.12, "bader_charge_e": 2.72}, "O": {"coordination": 3.1, "bond_A": 2.134, "bader_charge_e": -1.35}}, "mean_anion_shifts_from_fluorite_A": {"tetragonal_along_a": 0.271, "polar_along_c": 0.144, "antipolar_along_c": 0.128}}, "gap_eV": {"r²SCAN+rVV10": 4.01, "HSE06": 5.11}}}, "with the layers changing roles": {"motion": "The spacer layers turn polar as the polar ones turn into spacers. Halfway is the Pbcn structure, or the tetragonal one where the antipolar shift vanishes.", "no_band_to_a_reversed_state": "In r²SCAN+rVV10 the reversed state relaxed to a structure nearer to the tetragonal phase. It ended 0.41 Å rms from the pure tetragonal phase, with 7 atoms over 0.7 Å from its sites, and 23% of the way to the antipolar phase."}, "across the cation planes": {"motion": "The threefold oxygens go on through a plane of cations, by the Pbcm structure. That moves charge the opposite way to the other two routes.", "barrier_meV_per_formula_unit": {"r²SCAN+rVV10": 119.0, "r²SCAN": 127.2, "PBEsol": 119.7, "LDA": 119.2, "HSE06": 141.2}, "polarisation_uC_per_cm2": {"r²SCAN+rVV10": 59.5, "r²SCAN": 61.4, "PBEsol": 60.3, "LDA": 59.7}, "steepest_slope_as_a_field_there_and_back_MV_per_cm": {"r²SCAN+rVV10": [15.6, 15.5], "r²SCAN": [16.0, 15.9], "PBEsol": [15.8, 15.8], "LDA": [16.5, 16.4]}, "reversed_state's_energy_meV_per_formula_unit": {"r²SCAN+rVV10": 0.5, "r²SCAN": 0.6, "PBEsol": 0.3, "LDA": 0.4}, "r²SCAN+rVV10": {"anions'_mean_travel_against_the_cations_A": 0.647, "effective_charge_of_an_anion_over_that_travel_e": -2.04, "images": {"charge_switched_uC_per_cm2": [0.0, 7.4, 17.4, 29.4, 43.8, 60.1, 75.9, 89.9, 101.9, 111.7, 119.1], "energy_meV_per_formula_unit": [0.0, 6.8, 33.5, 72.7, 106.3, 119.0, 106.4, 72.3, 33.0, 7.3, 0.5], "largest_force_left_eV_per_A": 0.03}}, "top": {"r²SCAN+rVV10": {"a_b_c_A": [5.332, 4.995, 5.083], "volume_per_cation_site_A3": 33.84, "by_element": {"Ba": {"coordination": 7.3, "bond_A": 2.641, "bader_charge_e": 1.53}, "Zr": {"coordination": 6.1, "bond_A": 2.129, "bader_charge_e": 2.66}, "Hf": {"coordination": 5.9, "bond_A": 2.101, "bader_charge_e": 2.71}, "O": {"coordination": 3.0, "bond_A": 2.115, "bader_charge_e": -1.34}}, "mean_anion_shifts_from_fluorite_A": {"tetragonal_along_a": 0.345, "polar_along_c": 0.617, "antipolar_along_c": 0.617}}, "gap_eV": {"r²SCAN+rVV10": 3.89, "HSE06": 4.95}}}}, "lowest_free_path_found": {"search": "PET-MAD relaxed 2 paths, towards 1 reversed state. The one that was kept, by its r²SCAN+rVV10 top, began as the route across the cation planes, taken by single rows of oxygen. It has 6 high summits in PET-MAD, of which r²SCAN+rVV10 refined 1.", "barrier_meV_per_formula_unit": {"r²SCAN+rVV10": 22.3, "r²SCAN": 27.4, "PBEsol": 24.1, "LDA": 22.3, "HSE06": 32.4}, "PET-MAD": {"deepest_well_on_the_way_under_both_polar_states_meV_per_formula_unit": 21}, "r²SCAN+rVV10": {"barrier_eV_per_cell": 0.71, "barrier_over_the_lowest_uniform_one": 0.19, "rows_of_oxygen_at_the_top": {"under a fifth of the way": 2, "on their way": 1, "over four fifths of the way": 5}}, "top": {"r²SCAN+rVV10": {"a_b_c_A": [5.291, 5.009, 5.135], "volume_per_cation_site_A3": 34.02, "by_element": {"Ba": {"coordination": 7.2, "bond_A": 2.633, "bader_charge_e": 1.53}, "Zr": {"coordination": 6.4, "bond_A": 2.14, "bader_charge_e": 2.67}, "Hf": {"coordination": 6.5, "bond_A": 2.125, "bader_charge_e": 2.72}, "O": {"coordination": 3.2, "bond_A": 2.135, "bader_charge_e": -1.35}}, "mean_anion_shifts_from_fluorite_A": {"tetragonal_along_a": 0.345, "polar_along_c": 0.745, "antipolar_along_c": 0.741}}, "gap_eV": {"r²SCAN+rVV10": 4.25, "HSE06": 5.36}}}, "changes": {"from": "Hf0.25Zr0.75O2, stress-free", "the barrier to uniform reversal across the cation planes, in meV per formula unit": {"r²SCAN+rVV10": -19.6, "r²SCAN": -24.8, "PBEsol": -23.9, "LDA": -20.3, "HSE06": -31.4, "methods_agree_on_the_sign": "yes"}, "the barrier on the lowest free path found, in meV per formula unit": {"r²SCAN+rVV10": -28.8, "r²SCAN": -22.7, "PBEsol": -25.2, "LDA": -23.4, "HSE06": -17.0, "methods_agree_on_the_sign": "yes", "note": "The two paths lead to different reversed states, by different routes, which the methods can rank differently. The two paths differ in kind, as only one has its rows in step at its top."}, "the polarisation that reverses across the cation planes, in μC/cm²": {"r²SCAN+rVV10": -7.4, "r²SCAN": -6.8, "PBEsol": -6.3, "LDA": -6.7, "methods_agree_on_the_sign": "yes"}}, "r²SCAN+rVV10_structure_at_the_top_across_the_cation_planes": {"cell_A": [[10.664, 0.0, 0.0], [0.0, 9.99, 0.0], [0.0, 0.0, 10.166]], "fractional_positions": {"Ba": "0.9946 0.9723 0.9833; 0.2553 0.4711 0.2254", "Zr": "0.0185 0.0073 0.4810; 0.9804 0.2455 0.2444; 0.0133 0.5229 0.9709; 0.0202 0.5082 0.4764; 0.9956 0.7334 0.2390; 0.9836 0.7369 0.7113; 0.2364 0.0236 0.2349; 0.2294 0.0081 0.7332; 0.2556 0.2345 0.9690; 0.2658 0.2367 0.4971; 0.2322 0.5070 0.7277; 0.2699 0.7459 0.9651; 0.5137 0.0173 0.9781; 0.5201 0.0111 0.4776; 0.5129 0.5178 0.4785; 0.4835 0.7458 0.2330; 0.4828 0.7485 0.7304; 0.7402 0.0189 0.2217; 0.7679 0.2489 0.4788; 0.7371 0.5172 0.2313; 0.7281 0.5089 0.7285; 0.7514 0.7407 0.9778; 0.7608 0.7340 0.4855", "Hf": "0.9817 0.2412 0.7264; 0.2679 0.7402 0.4824; 0.4986 0.2406 0.2299; 0.4890 0.2314 0.7232; 0.5099 0.5191 0.9862; 0.7370 0.0198 0.7289; 0.7655 0.2447 0.9729", "O": "0.1371 0.1788 0.1157; 0.1315 0.1611 0.3594; 0.1200 0.1471 0.6057; 0.1237 0.1584 0.8446; 0.0304 0.4338 0.2525; 0.1922 0.4201 0.4906; 0.0523 0.4278 0.7177; 0.1868 0.4250 0.9491; 0.1131 0.6775 0.0922; 0.1266 0.6579 0.3640; 0.1298 0.6473 0.6031; 0.1189 0.6616 0.8490; 0.0631 0.9251 0.2581; 0.1980 0.9272 0.4914; 0.0582 0.9202 0.7191; 0.2197 0.9347 0.9572; 0.3785 0.1076 0.1058; 0.3753 0.1146 0.3510; 0.3805 0.0979 0.6032; 0.3801 0.1135 0.8522; 0.4314 0.3386 0.4382; 0.3127 0.3234 0.7081; 0.4185 0.3461 0.0352; 0.3852 0.6314 0.0967; 0.3875 0.6211 0.3615; 0.3744 0.6003 0.6056; 0.3750 0.5939 0.8533; 0.3148 0.8438 0.2404; 0.4448 0.8320 0.4964; 0.3040 0.8218 0.7324; 0.4539 0.8322 0.9506; 0.6256 0.1592 0.1050; 0.6272 0.1528 0.3541; 0.6251 0.1531 0.6007; 0.6205 0.1558 0.8551; 0.5547 0.4335 0.2304; 0.6884 0.4308 0.4896; 0.5530 0.4182 0.7252; 0.6832 0.4251 0.9745; 0.6245 0.6550 0.1024; 0.6302 0.6557 0.3524; 0.6240 0.6542 0.6083; 0.6212 0.6498 0.8541; 0.5643 0.9285 0.2306; 0.6959 0.9210 0.4794; 0.5630 0.9297 0.7238; 0.6975 0.9355 0.9817; 0.8644 0.1356 0.1110; 0.8763 0.0947 0.3554; 0.8744 0.0984 0.6028; 0.8611 0.1200 0.8462; 0.7976 0.3331 0.2648; 0.9472 0.3210 0.4810; 0.8040 0.3298 0.7109; 0.9329 0.3441 0.9609; 0.8721 0.6057 0.1020; 0.8711 0.6133 0.3564; 0.8702 0.5970 0.6055; 0.8747 0.6156 0.8559; 0.8321 0.8447 0.1752; 0.9387 0.8237 0.5013; 0.8170 0.8404 0.7671"}}, "run_times": ["tighter r²SCAN+rVV10 relaxations of the phases in our DFT code, 12 runs (94 atoms): 52 to 95 s each on 8 vCPUs (AMD EPYC 9755, Intel Xeon 6975P-C).", "one route's r²SCAN+rVV10 relaxations and elastic bands in our DFT code, with starts and steps from PET-MAD, 3 runs (94 atoms): 543 to 1,080 s each on 8 vCPUs (AMD EPYC 9755).", "a search for paths with PET-MAD, and its r²SCAN+rVV10 saddles in our DFT code, 2 runs (94 atoms): 571 to 905 s each on 16 vCPUs (AMD EPYC 9755).", "r²SCAN+rVV10 single points in our DFT code, with a search for lower electronic states and Bader charges (94 atoms): 1,419 s on 8 vCPUs (AMD EPYC 9755).", "the phases, bands and saddle relaxed again in r²SCAN, in our DFT code, with steps from PET-MAD (94 atoms): 683 s on 8 vCPUs (AMD EPYC 9755).", "tighter r²SCAN relaxations of the phases in our DFT code (94 atoms): 252 s on 8 vCPUs (AMD EPYC 9755).", "r²SCAN single points in our DFT code, with a search for lower electronic states (94 atoms): 657 s on 8 vCPUs (AMD EPYC 9755).", "the phases, bands and saddle relaxed again in PBEsol, in our DFT code, with steps from PET-MAD (94 atoms): 617 s on 8 vCPUs (AMD EPYC 9755).", "tighter PBEsol relaxations of the phases in our DFT code (94 atoms): 260 s on 8 vCPUs (AMD EPYC 9755).", "PBEsol single points in our DFT code, with a search for lower electronic states (94 atoms): 120 s on 8 vCPUs (AMD EPYC 9755).", "the phases, bands and saddle relaxed again in LDA, in our DFT code, with steps from PET-MAD (94 atoms): 1,042 s on 8 vCPUs (AMD EPYC 9755).", "tighter LDA relaxations of the phases in our DFT code (94 atoms): 168 s on 8 vCPUs (AMD EPYC 9755).", "LDA single points in our DFT code, with a search for lower electronic states (94 atoms): 122 s on 8 vCPUs (AMD EPYC 9755).", "HSE06 single points in our DFT code, with a search for lower electronic states (94 atoms): 57 s on one H100.", "r²SCAN+rVV10 single points in our DFT code, with a search for lower electronic states and Berry phases (94 atoms): 961 s on 8 vCPUs (AMD EPYC 9755).", "r²SCAN single points in our DFT code, with a search for lower electronic states and Berry phases (94 atoms): 688 s on 8 vCPUs (AMD EPYC 9755).", "PBEsol single points in our DFT code, with a search for lower electronic states and Berry phases (94 atoms): 174 s on 8 vCPUs (AMD EPYC 9755).", "LDA single points in our DFT code, with a search for lower electronic states and Berry phases (94 atoms): 156 s on 8 vCPUs (AMD EPYC 9755).", "r²SCAN+rVV10 single points in our DFT code, with a search for lower electronic states, 2 runs (94 atoms): 196 to 254 s each on 8 vCPUs (AMD EPYC 9755)."]}